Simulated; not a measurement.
{"formula": "Sc3Zn5", "space_group": "I4/mmm", "property": "plasma frequency and Fermi velocity", "method": {"name": "r²SCAN", "program": "The DFT code and BoltzTraP2 26.3.1", "known_error": "In our tests on 28 metals, its plasma frequencies missed the measured ones by 13% in the median and were mostly too high, most of all in the magnets Fe and FeSn, at 1.7 and 2.6 times the measured."}, "notes": ["BoltzTraP2 interpolated the bands from 338 irreducible k-points. The sums over the Fermi surface are at 300 K, without spin–orbit coupling. The plasma frequency is Drude's, unscreened. All electrons are taken to have one mean free path λ, which isn't calculated. Correlations that make electrons heavier are left out."], "values": {"plasma_frequency_eV": 3.15, "rms_fermi_velocity_1e5_m_per_s": 5.23, "resistivity_times_mean_free_path_1e-16_ohm_m2": 27.5, "lowest_plasma_frequency_eV": 2.8, "highest_plasma_frequency_eV": 3.31, "resistivity_times_mean_free_path_along_best_axis_1e-16_ohm_m2": 25.1, "resistivity_times_mean_free_path_along_worst_axis_1e-16_ohm_m2": 34.2}, "structure": {"cell": {"a": 4.517, "c": 13.344}, "sites": [["Sc", "2a", 0, 0, 0], ["Sc", "4e", 0, 0, 0.2624], ["Zn", "2b", 0, 0, 0.5], ["Zn", "8g", 0, 0.5, 0.1164]], "relaxed_in": "r²SCAN", "starting_structure": "a calculated one from the Alexandria database"}, "ground_state": {"method": "r²SCAN", "program": "dft", "energy_above_hull_meV_per_atom": 46, "magnetic_order": "none"}, "notes_on_the_results": {"notes": ["The plasma frequency is 3.31 eV in the ab plane and 2.80 along c, with a root mean square of 3.15. On their own k-mesh, these sums have 0.24 states per eV and atom at the Fermi level.", "The resistivity times λ is 25.1 × 10⁻¹⁶ Ω m² in the ab plane and 34.2 along c, with a harmonic mean of 27.5."]}, "run_times": {"this_property": ["r²SCAN single point with band energies, 2 runs (8 atoms, 288 k-points): 8 s (bands at 65 k-points) and 10 s (bands at 161 k-points) on 4 vCPUs (AMD EPYC).", "r²SCAN single point with band energies, 3 runs (8 atoms, 288 k-points): from 7 s to 10 s (both of those: bands at 320 k-points) on 16 vCPUs, summing to 26 s.", "BoltzTraP2, band interpolation and Boltzmann transport, 3 runs (8 atoms, 4 bands): from 5 s (65 irreducible k-points) to 5 s (338 irreducible k-points) on 4 vCPUs (AMD EPYC), summing to 15 s.", "Together these used 9.1 vCPU-minutes."]}}